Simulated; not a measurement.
{"property": "binding energies and charge levels of a defect pair", "host": "monoclinic ZrO₂", "formula": "ZrO2", "space_group": "P2_1/c", "defect": "F on a site of O next to N on a site of O", "symbol": "F_O–N_O", "method": "The defects' values and the gaps are calculated by DFT, and not measured. The main ones are the hybrid HSE06's, with PBE0's and r²SCAN's beside them where those were obtained. The program is the DFT code, a plane-wave PAW code, at 420 eV, with one mean-value k-point in each supercell. In every functional the cell is held at r²SCAN's lattice, and the host's sites and the distances between them are r²SCAN's. At each charge r²SCAN relaxed many starts in the small cell (sites, bonds made or broken, spins and random moves), and the best of those in the main cell. HSE06 then relaxed the best few at the charges that might be stable, with further starts where a carrier might settle on one atom. PBE0, whose gap is wider, relaxed HSE06's lowest states again. Charged cells have Kumagai and Oba's correction (Phys. Rev. B 89, 195205), by our own code, with the static permittivity. Band edges are the perfect crystal's in the same functional, a hybrid's from a coarse mesh plus r²SCAN's change to a fine one, and they aren't shifted to the measured gap. As a check of the size, r²SCAN's lowest structures were relaxed again in the large cell. There is no spin–orbit coupling, dispersion term or vibrational energy. Each run's spin is collinear and fixed. Open shells with no net spin were tried only on dangling bonds in a covalent crystal, or where some moments had turned over by themselves. Holes on separate anions were mostly tried only with parallel spins, so their net spin is undecided.", "known_error": "Against 60 measured levels of pairs, most of them in Si and none a deep one in an oxide, this method's HSE06 missed by 0.09 eV on average and by at most 0.42, so close levels or spins may be in the wrong order, and 14 of the 60 came out metastable or at or beyond a band's edge. Against 18 measured binding energies HSE06 missed by 0.21 eV on average and by at most 0.74, nearly always binding too strongly. Other functionals' values weren't checked against measurements. Levels in wide-gap oxides and nitrides are probably less sure, since they move with the share of exact exchange. The large cell moved about 95% of r²SCAN's levels and bindings by 0.09 eV or less, though it tends to move a layered host's further. Searching 61 defects again, with three times the random moves, found a lower state in HSE06 for 5 of them, by 0.2 to 0.5 eV, and at 7 of 183 stable charges.", "definitions": "The two parts are nearest neighbours of their kinds of site, and an interstitial lies beside its partner or on an atom beside it. A binding energy is the separate parts' energy less the pair's, so it's positive where they attract. At a fixed charge the parts share it in the cheapest way that their counted states allow, which may leave a hole (h⁺) or an electron (e⁻) to the crystal. At a given Fermi level each has its own stable charge, and electrons come and go at that level. A neutral defect is the lowest of its neutral state and its charged ones with their carriers given to the crystal, at the band's edge or self-trapped. Each charge has the lowest sites, shape and spin that were found for it, so a level may join states on unlike sites. Levels are thermodynamic. Stable charges, structures and unlabelled values are HSE06's. A level at or just beyond an edge is of a localised state, and may lie inside the real gap, above all where HSE06's is too narrow. Another functional's values are for the same charges, from its own valence band, and may lie outside its own gap. They're left out where no such state was obtained in it, or its lowest isn't counted. A state isn't counted if a carrier has over 30% of its weight spread on the far half of the atoms, so shallow, hydrogen-like levels are missing, and such a donor or acceptor shows as charged across the gap. Nor is one in which the host breaks down at an extreme charge, by joining its anions with more holes than the parts bring or by further atoms leaving their sites, though most that have a milder charge's shape do count, as do most pairs with v_O at +2. Such states weren't searched in full. A state's energy is its cell's less the perfect cell's, with its electrons exchanged at the valence band's top and no reservoir for its atoms. Its nearest atoms are in Å from its middle. An atom's moment is the spin in its share of the cell, which can be a neighbour's dangling bond's. A small v is a vacancy.", "notes_with_values_in_HSE06_unless_they_name_another_method": ["Some of these results are doubtful; see the notes after them."], "band_gap_eV": {"HSE06": 5.21, "PBE0": 5.97, "r2SCAN": 4.16}, "binding_energies": {"at_fixed_charge": [{"reaction": "F_O(+1) + N_O(+5) → F_O–N_O(+6)", "binding_eV": {"HSE06": -0.58, "PBE0": -0.58, "r2SCAN": -0.54, "r2SCAN_in_the_large_cell": -0.57}}, {"reaction": "F_O(+1) + N_O(+4) → F_O–N_O(+5)", "binding_eV": {"HSE06": -0.54, "PBE0": -0.54, "r2SCAN": -0.53, "r2SCAN_in_the_large_cell": -0.52}}, {"reaction": "F_O(+1) + N_O(+2) → F_O–N_O(+3)", "binding_eV": {"HSE06": -0.23, "PBE0": -0.23, "r2SCAN": -0.23, "r2SCAN_in_the_large_cell": -0.24}}, {"reaction": "F_O(+1) + N_O(-1) → F_O–N_O(0)", "binding_eV": {"HSE06": 0.31, "PBE0": 0.31, "r2SCAN": 0.31, "r2SCAN_in_the_large_cell": 0.32}}, {"reaction": "F_O(0) + N_O(-1) → F_O–N_O(-1)", "binding_eV": {"HSE06": 0.19, "PBE0": 0.19}}], "by_fermi_level_in_HSE06": [{"fermi_level": "the host's own trapped hole's", "reaction": "F_O(+1) + N_O(+5) → F_O–N_O(+6)", "binding_eV": {"HSE06": -0.58}}, {"fermi_level": "mid-gap", "reaction": "F_O(+1) + N_O(-1) → F_O–N_O(0)", "binding_eV": {"HSE06": 0.31}}, {"fermi_level": "the conduction band's bottom", "reaction": "F_O(0) + N_O(-1) → F_O–N_O(-1)", "binding_eV": {"HSE06": 0.19}}], "between_neutral_defects_in_HSE06": {"binding_eV": {"HSE06": 3.86}, "with_their_carriers_in_the_crystal": []}, "further_apart_in_r2SCAN": {"charge": 0, "about": "Some pairings beyond nearest neighbours, on the nearest pair's kinds of site, each relaxed once at its spin, with no search. A negative energy means that it's bound more strongly.", "pairings": [{"sites_apart_Å": 3.6, "energy_above_the_nearest_pair_eV": {"r2SCAN": 0.1}}, {"sites_apart_Å": 4.04, "energy_above_the_nearest_pair_eV": {"r2SCAN": 0.03}}, {"sites_apart_Å": 4.05, "energy_above_the_nearest_pair_eV": {"r2SCAN": 0.11}}, {"sites_apart_Å": 4.2, "energy_above_the_nearest_pair_eV": {"r2SCAN": 0.06}}, {"sites_apart_Å": 4.3, "energy_above_the_nearest_pair_eV": {"r2SCAN": -0.03}}, {"sites_apart_Å": 4.64, "energy_above_the_nearest_pair_eV": {"r2SCAN": 0.14}}, {"sites_apart_Å": 4.75, "energy_above_the_nearest_pair_eV": {"r2SCAN": 0.16}}, {"sites_apart_Å": 4.85, "energy_above_the_nearest_pair_eV": {"r2SCAN": 0.18}}]}}, "stable_charges_in_HSE06": [6, 5, 3, 0, -1], "charge_transition_levels": [{"transition": "(+6/+5)", "above_valence_band_eV": {"HSE06": 0.81, "PBE0": 1.19, "r2SCAN": 0.1, "r2SCAN_in_the_large_cell": 0.08}, "below_conduction_band_in_HSE06_eV": 4.4}, {"transition": "(+5/+3)", "above_valence_band_eV": {"HSE06": 1.33, "PBE0": 1.7, "r2SCAN": 0.52, "r2SCAN_in_the_large_cell": 0.52}, "below_conduction_band_in_HSE06_eV": 3.88}, {"transition": "(+3/0)", "above_valence_band_eV": {"HSE06": 1.63, "PBE0": 2.02, "r2SCAN": 0.88, "r2SCAN_in_the_large_cell": 0.87}, "below_conduction_band_in_HSE06_eV": 3.57}, {"transition": "(0/-1)", "above_valence_band_eV": {"HSE06": 5.19, "PBE0": 5.6}, "below_conduction_band_in_HSE06_eV": 0.02}], "levels_of_metastable_charges_between": [{"transition": "(+5/+4)", "above_valence_band_eV": {"HSE06": 1.47, "r2SCAN": 0.68}, "below_conduction_band_in_HSE06_eV": 3.74}, {"transition": "(+4/+3)", "above_valence_band_eV": {"HSE06": 1.18, "r2SCAN": 0.37}, "below_conduction_band_in_HSE06_eV": 4.03}, {"transition": "(+3/+2)", "above_valence_band_eV": {"HSE06": 1.73, "r2SCAN": 1.03}, "below_conduction_band_in_HSE06_eV": 3.47}, {"transition": "(+2/+1)", "above_valence_band_eV": {"HSE06": 1.82, "r2SCAN": 0.92}, "below_conduction_band_in_HSE06_eV": 3.38}, {"transition": "(+1/0)", "above_valence_band_eV": {"HSE06": 1.35, "r2SCAN": 0.68}, "below_conduction_band_in_HSE06_eV": 3.86}], "parts_alone": {"F_O": {"stable_charges_in_HSE06": [1, 0], "charge_transition_levels": [{"transition": "(+1/0)", "above_valence_band_eV": {"HSE06": 5.07, "PBE0": 5.48}, "below_conduction_band_in_HSE06_eV": 0.14}]}, "N_O": {"stable_charges_in_HSE06": [5, 4, 2, -1], "charge_transition_levels": [{"transition": "(+5/+4)", "above_valence_band_eV": {"HSE06": 0.85, "PBE0": 1.22, "r2SCAN": 0.12, "r2SCAN_in_the_large_cell": 0.12}, "below_conduction_band_in_HSE06_eV": 4.36}, {"transition": "(+4/+2)", "above_valence_band_eV": {"HSE06": 1.48, "PBE0": 1.86, "r2SCAN": 0.67, "r2SCAN_in_the_large_cell": 0.66}, "below_conduction_band_in_HSE06_eV": 3.73}, {"transition": "(+2/-1)", "above_valence_band_eV": {"HSE06": 1.81, "PBE0": 2.2, "r2SCAN": 1.06, "r2SCAN_in_the_large_cell": 1.06}, "below_conduction_band_in_HSE06_eV": 3.4}], "levels_of_metastable_charges_between": [{"transition": "(+4/+3)", "above_valence_band_eV": {"HSE06": 1.65, "PBE0": 2.02, "r2SCAN": 0.79, "r2SCAN_in_the_large_cell": 0.78}, "below_conduction_band_in_HSE06_eV": 3.56}, {"transition": "(+3/+2)", "above_valence_band_eV": {"HSE06": 1.32, "PBE0": 1.7, "r2SCAN": 0.56, "r2SCAN_in_the_large_cell": 0.54}, "below_conduction_band_in_HSE06_eV": 3.89}, {"transition": "(+2/+1)", "above_valence_band_eV": {"HSE06": 1.93, "PBE0": 2.33, "r2SCAN": 1.24, "r2SCAN_in_the_large_cell": 1.23}, "below_conduction_band_in_HSE06_eV": 3.27}, {"transition": "(+1/0)", "above_valence_band_eV": {"HSE06": 1.98, "PBE0": 2.35, "r2SCAN": 1.06, "r2SCAN_in_the_large_cell": 1.08}, "below_conduction_band_in_HSE06_eV": 3.22}, {"transition": "(0/-1)", "above_valence_band_eV": {"HSE06": 1.52, "PBE0": 1.91, "r2SCAN": 0.86, "r2SCAN_in_the_large_cell": 0.87}, "below_conduction_band_in_HSE06_eV": 3.69}]}}, "states": [{"method": "HSE06", "charge": 6, "stable_for_fermi_levels_eV": [0.0, 0.81], "net_spin_μB": 0, "structure": "One N lies between the sites, with 2 O at 1.23 to 1.25 Å and 2 Zr at 2.39 to 2.72 Å. One F lies 0.37 Å from a 3-fold site of O, with 3 Zr at 2.17 to 2.54 Å, 1 N at 2.56 Å and 6 O at 2.58 to 2.81 Å. A 3-fold site of O is empty, 4.08 Å from the N and 2.48 Å from the F. Those two atoms are 2.56 Å apart.", "energy_eV": {"HSE06": -65.165}, "of_which_Kumagai_Oba_correction_eV": 2.717, "nearest_atoms": ["N -0.24 -1.00 1.84", "F -0.07 0.96 0.21", "O -0.54 -0.10 2.61", "O -0.87 -2.06 2.06", "Zr -1.96 2.04 0.24", "O 2.30 0.47 -1.28", "Zr 1.17 -0.82 -0.07", "Zr 1.63 1.73 -2.88", "Zr -1.63 -1.15 -2.40", "O -0.61 -1.62 -0.59", "O 1.83 -2.20 1.28", "O 0.66 0.72 -4.47", "Zr 0.78 1.80 2.46", "O 2.11 0.42 1.47", "O -0.67 3.49 -0.41", "O -0.23 2.51 -2.96", "O -1.07 2.52 2.16", "O -0.20 -2.40 -3.12", "Zr -2.68 -1.01 3.04", "O 1.27 -2.20 3.88", "O -2.50 0.49 -1.12", "O 2.15 -2.17 -1.36", "O -2.14 0.39 -3.74", "O 1.74 3.12 1.23"], "next_state_found": {"method": "HSE06", "higher_by_eV": {"HSE06": 0.2}, "net_spin_μB": 0, "structure": "One F lies 0.30 Å from a 3-fold site of O, with 3 Zr at 2.21 to 2.27 Å, 1 N at 2.46 Å and 6 O at 2.50 to 2.85 Å. One N lies between the sites, with 2 O at 1.23 to 1.25 Å and 2 Zr at 2.51 to 2.76 Å. A 3-fold site of O is empty, 3.07 Å from the F and 2.11 Å from the N. Those two atoms are 2.46 Å apart. Of the host's other atoms, these have drawn apart: O–Zr from 2.16 to 2.86 Å."}}, {"method": "HSE06", "charge": 5, "stable_for_fermi_levels_eV": [0.81, 1.33], "net_spin_μB": 1, "structure": "One N lies between the sites, with 2 O at 1.33 to 1.34 Å and 2 Zr at 2.33 to 2.62 Å. One F lies 0.35 Å from a 3-fold site of O, with 3 Zr at 2.16 to 2.52 Å, 1 N at 2.57 Å and 3 O at 2.59 to 2.67 Å. A 3-fold site of O is empty, 4.10 Å from the N and 2.51 Å from the F. Those two atoms are 2.57 Å apart. Its largest moments, in μB, are 0.65 on N, 0.16 on O and 0.12 on O.", "energy_eV": {"HSE06": -64.356}, "of_which_Kumagai_Oba_correction_eV": 1.873, "nearest_atoms": ["N -0.22 -1.01 1.86", "F -0.08 0.97 0.22", "O -0.53 -0.13 2.80", "O -0.85 -2.17 2.09", "Zr -1.97 2.03 0.24", "O 2.27 0.45 -1.27", "Zr 1.13 -0.84 -0.04", "Zr 1.62 1.71 -2.88", "Zr -1.64 -1.16 -2.42", "O -0.63 -1.66 -0.63", "O 1.85 -2.22 1.26", "Zr 0.74 1.74 2.47", "O 0.64 0.71 -4.48", "O 2.12 0.42 1.47", "Zr -2.59 -1.02 2.97", "O -0.69 3.49 -0.42", "O -1.08 2.53 2.14", "O -0.25 2.51 -2.98", "O -0.21 -2.41 -3.14", "O 1.29 -2.21 3.88", "O -2.51 0.49 -1.14", "O 1.71 3.09 1.23", "O 2.13 -2.18 -1.36", "O -2.14 0.38 -3.76", "Zr 0.76 -3.77 2.51"], "next_state_found": {"method": "HSE06", "higher_by_eV": {"HSE06": 0.06}, "net_spin_μB": 1, "structure": "One F lies 0.35 Å from a 3-fold site of O, with 3 Zr at 2.19 to 2.28 Å, 1 N at 2.49 Å and 6 O at 2.50 to 2.81 Å. One N lies between the sites, with 2 O at 1.33 to 1.35 Å and 2 Zr at 2.45 to 2.62 Å. A 3-fold site of O is empty, 3.11 Å from the F and 2.08 Å from the N. Those two atoms are 2.49 Å apart. Its largest moments, in μB, are 0.63 on N, 0.18 on O and 0.12 on O."}}, {"method": "HSE06", "charge": 4, "stable_for_fermi_levels_eV": null, "net_spin_μB": 0, "structure": "One F lies on a 3-fold site of O, with 3 Zr at 2.19 to 2.41 Å and 4 O at 2.52 to 2.77 Å. One N lies between the sites, with 2 O at 1.44 Å and 3 Zr at 2.09 to 2.82 Å. A 3-fold site of O is empty, 2.62 Å from the F and 1.02 Å from the N. Those two atoms are 3.34 Å apart. Of the host's other atoms, these have drawn apart: Zr–O from 2.05 to 2.74 Å.", "energy_eV": {"HSE06": -62.886}, "of_which_Kumagai_Oba_correction_eV": 1.175}, {"method": "HSE06", "charge": 3, "stable_for_fermi_levels_eV": [1.33, 1.63], "net_spin_μB": 1, "structure": "One F lies on a 3-fold site of O, with 3 Zr at 2.18 to 2.25 Å, 5 O at 2.49 to 2.82 Å and 1 N at 2.69 Å. One N lies 0.93 Å from a 3-fold site of O, with 1 O at 1.36 Å and 2 Zr at 2.17 to 2.27 Å. Those two atoms are 2.69 Å apart. Its largest moments, in μB, are 0.77 on N and 0.14 on O.", "energy_eV": {"HSE06": -61.705}, "of_which_Kumagai_Oba_correction_eV": 0.702, "nearest_atoms": ["F 0.25 -1.32 0.03", "N -0.25 1.32 -0.03", "O -0.42 1.77 1.25", "Zr -1.60 3.01 -0.26", "Zr -1.58 -2.46 -0.26", "Zr 1.66 0.28 -0.65", "Zr 1.02 -2.00 2.03", "O 2.51 -0.82 0.96", "O -0.71 -3.06 1.60", "O 0.63 -0.36 -2.38", "O 2.23 1.75 0.73", "O 0.23 3.93 0.07", "O -0.27 -3.84 -0.99", "O -0.22 -0.52 2.69", "O -2.98 1.72 0.79", "O -2.43 1.79 -1.86", "O -2.12 -0.90 -1.64", "O 2.11 -3.49 0.75"], "next_state_found": {"method": "HSE06", "higher_by_eV": {"HSE06": 0.03}, "net_spin_μB": 1, "structure": "One F lies on a 3-fold site of O, with 3 Zr at 2.19 to 2.41 Å and 4 O at 2.53 to 2.74 Å. One N lies 0.90 Å from a 3-fold site of O, with 1 O at 1.37 Å and 2 Zr at 2.15 to 2.25 Å. Those two atoms are 3.46 Å apart. Its largest moments, in μB, are 0.76 on N and 0.14 on O."}}, {"method": "HSE06", "charge": 2, "stable_for_fermi_levels_eV": null, "net_spin_μB": 0, "structure": "One F lies on a 3-fold site of O, with 3 Zr at 2.17 to 2.30 Å, 5 O at 2.50 to 2.77 Å and 1 N at 2.77 Å. One N lies 0.60 Å from a 3-fold site of O, with 1 O at 1.48 Å and 3 Zr at 2.17 to 2.23 Å. Those two atoms are 2.77 Å apart. Of the host's other atoms, these have drawn apart: Zr–O from 2.16 to 3.09 Å.", "energy_eV": {"HSE06": -59.972}, "of_which_Kumagai_Oba_correction_eV": 0.307}, {"method": "HSE06", "charge": 1, "stable_for_fermi_levels_eV": null, "net_spin_μB": 1, "structure": "One F lies on a 3-fold site of O, with 3 Zr at 2.17 to 2.35 Å, 4 O at 2.51 to 2.80 Å and 1 N at 2.60 Å. One N lies on a 3-fold site of O, with 3 Zr at 2.13 to 2.20 Å, 1 F at 2.60 Å and 2 O at 2.62 to 2.73 Å. Those two atoms are 2.60 Å apart. Its largest moments, in μB, are 0.85 on N.", "energy_eV": {"HSE06": -58.148}, "of_which_Kumagai_Oba_correction_eV": 0.072}, {"method": "HSE06", "charge": 0, "stable_for_fermi_levels_eV": [1.63, 5.19], "net_spin_μB": 0, "structure": "One F lies on a 3-fold site of O, with 3 Zr at 2.13 to 2.32 Å, 1 N at 2.55 Å and 3 O at 2.55 to 2.74 Å. One N lies on a 4-fold site of O, with 4 Zr at 2.11 to 2.22 Å, 1 F at 2.55 Å and 3 O at 2.64 to 2.73 Å. Those two atoms are 2.55 Å apart.", "energy_eV": {"HSE06": -56.802}, "of_which_Kumagai_Oba_correction_eV": 0, "nearest_atoms": ["F -1.18 -0.20 -0.45", "N 1.18 0.20 0.45", "Zr -0.22 -0.94 1.54", "Zr -2.89 -1.44 -0.73", "Zr 1.94 1.66 1.86", "Zr 0.26 1.32 -1.17", "Zr 2.34 -1.31 -0.69", "O -2.00 -2.04 1.12", "O 0.84 2.82 0.23", "O -0.63 0.53 -2.98", "O 1.75 0.14 -2.19", "O 0.85 0.11 3.16", "O -1.56 2.34 -1.42", "O 0.80 -2.52 0.28", "O -1.48 0.55 2.21", "O -1.57 -2.82 -1.46", "O -3.45 0.09 -2.11", "O -3.88 0.18 0.51"], "next_state_found": {"method": "HSE06", "higher_by_eV": {"HSE06": 0.1}, "net_spin_μB": 0, "structure": "One F lies on a 3-fold site of O, with 3 Zr at 2.17 to 2.32 Å and 5 O at 2.52 to 2.77 Å. One N lies on a 4-fold site of O, with 4 Zr at 2.13 to 2.21 Å and 5 O at 2.58 to 2.75 Å. Those two atoms are 3.06 Å apart."}}, {"method": "HSE06", "charge": -1, "stable_for_fermi_levels_eV": [5.19, 5.21], "net_spin_μB": 1, "structure": "One F lies on a 3-fold site of O, with 3 Zr at 2.18 to 2.31 Å, 1 N at 2.54 Å and 5 O at 2.55 to 2.81 Å. One N lies on a 4-fold site of O, with 4 Zr at 2.11 to 2.22 Å, 1 F at 2.54 Å and 3 O at 2.64 to 2.73 Å. Those two atoms are 2.54 Å apart. Its largest moments, in μB, are 0.31 on Zr.", "energy_eV": {"HSE06": -51.611}, "of_which_Kumagai_Oba_correction_eV": 0.055, "nearest_atoms": ["F -1.16 -0.23 -0.46", "N 1.16 0.23 0.46", "Zr -0.25 -0.91 1.54", "Zr 1.92 1.68 1.87", "Zr 0.23 1.34 -1.16", "Zr -2.94 -1.48 -0.68", "Zr 2.32 -1.28 -0.68", "O -2.03 -2.01 1.15", "O 0.82 2.84 0.25", "O 1.73 0.17 -2.17", "O -0.64 0.56 -2.99", "O 0.83 0.14 3.17", "O 0.79 -2.49 0.29", "O -1.58 2.35 -1.40", "O -1.53 -2.81 -1.50", "O -1.50 0.58 2.21", "O -3.48 0.12 -2.12", "O -3.90 0.23 0.52"], "next_state_found": {"method": "HSE06", "higher_by_eV": {"HSE06": 0.07}, "net_spin_μB": 1, "structure": "One F lies on a 3-fold site of O, with 3 Zr at 2.11 to 2.31 Å, 1 O at 2.53 Å and 1 N at 2.61 Å. One N lies on a 4-fold site of O, with 4 Zr at 2.09 to 2.21 Å, 1 F at 2.61 Å and 2 O at 2.66 to 2.71 Å. Those two atoms are 2.61 Å apart. Its largest moments, in μB, are 0.33 on Zr and 0.14 on Zr."}}], "search": {"charges_tried": [-2, -1, 0, 1, 2, 3, 4, 5, 6, 7, 8], "r2SCAN_relaxations_in_the_small_cell": 790, "r2SCAN_relaxations_in_the_main_cell": 75, "HSE06_relaxations": 37}, "host_crystal": {"lattice": "relaxed in r²SCAN", "primitive_cell_Å": ["5.1540 0.0000 -0.0098", "0.0000 5.2256 0.0000", "-0.8618 0.0000 5.2606"], "atoms_Å": ["Zr 0.9036 0.2201 1.5249", "Zr 3.3885 5.0055 3.7259", "Zr 3.8195 2.8328 1.0956", "Zr 0.4727 2.3927 4.1552", "O -0.1904 3.8812 2.7459", "O 4.4826 1.3444 2.5049", "O 4.0516 1.2684 5.1352", "O 0.2405 3.9572 0.1156", "O 1.6574 0.8734 3.4432", "O 2.6348 4.3522 1.8076", "O 2.2039 3.4861 4.4379", "O 2.0883 1.7394 0.8129"], "static_permittivity_in_r2SCAN_xx_yy_zz": [22.5, 21.0, 16.8], "supercells": {"small": {"atoms": 72, "nearest_image_Å": 9.6}, "main": {"atoms": 144, "nearest_image_Å": 12.5, "matrix": [[-1, -2, -1], [1, -2, 1], [-2, 1, 1]], "k_point": [0.23, -0.23, 0.208]}, "large": {"atoms": 288, "nearest_image_Å": 16}}}, "notes_on_the_results": {"notes_with_values_in_HSE06_unless_they_name_another_method": ["F_O–N_O(+6) has a charge correction of 2.7 eV, so its energy is less sure.", "F_O–N_O(+6) fits a point charge poorly, so its correction may be off by 0.2 eV, by a rough estimate.", "F_O–N_O(+5) fits a point charge poorly, so its correction may be off by 0.2 eV, by a rough estimate.", "In HSE06 the host traps a hole by itself, 0.17 eV from the band's edge, so a further one that a defect holds no more than 0.05 eV deeper isn't counted."]}, "run_times": ["search of many r²SCAN relaxations, four at a time, in the small cell, 14 runs (72 atoms): 713 to 1,973 s each on 16 vCPUs (AMD EPYC).", "r²SCAN relaxation, in the main cell, 84 runs: 39 to 537 s each on 8 vCPUs (AMD EPYC, Intel Xeon).", "HSE06 band edges, in the primitive cell (12 atoms): 15 s on 32 vCPUs (AMD EPYC).", "r²SCAN band edges, in the primitive cell, 2 runs (12 atoms): 4 to 33 s each on 32 vCPUs (AMD EPYC).", "HSE06 relaxation, in the main cell, 38 runs: 6 to 25 s each on one H100.", "r²SCAN relaxation, in the large cell, 5 runs: 4 to 11 s each on one H100.", "PBE0 relaxation, in the main cell, 6 runs: 6 to 12 s each on one H100.", "PBE0 band edges, in the primitive cell (12 atoms): 13 s on 32 vCPUs (AMD EPYC)."]}